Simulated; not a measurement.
{"formula": "Fe2Ti3Sn(PO4)6", "space_group": "P1", "property": "orbital make-up of the electronic states", "method": {"name": "r²SCAN+U (U = 2.5 eV on Fe and 1.4 eV on Ti), with Löwdin's projections of the states", "program": "our DFT code", "known_error": "In our tests on eleven compounds of Cr to Ni, VASP's U, which acts on other orbitals than our DFT code's, gave the d states 1 to 9 points more of the valence edge, in one made the lowest empty state another band's, and moved the d states' centre up by up to 0.4 eV and the anion's p down by up to 0.6 in the five where those were compared, while another choice of orbitals often changes a share by 10 to 60% of itself."}, "notes": ["Our DFT code projects the states on free atoms' orbitals, made orthogonal by Löwdin's method, and our own script averages over energy, so counts and shares are approximate.", "A shell's centre is the mean energy of the middle 80% of its filled states, over all its element's atoms, and its marks are the means around their 10% and 90% points. Its count includes its share of the bonds, so a formally empty shell has one too.", "Energies are from the valence-band top, and states are counted down to −12 eV, or −17 for Sn 5s. A shell may have gaps between its marks, so its centre is a mean and needn't be a level. Weight in a distant band can pull a mark far out, and the centre too.", "The U lowers the filled states of the shell that it acts on and raises the empty ones, so these figures depend on its size.", "The shares of the highest filled and the lowest empty state are means over any states that are degenerate with them. Those within 0.3 eV can differ, since a flatter band nearby can outweigh that state.", "The rest of the states lies in shells that aren't named, such as most elements' outer s, or in no orbital, as between the atoms. Most metals' empty p shells aren't projected on, so their neighbours' counts and shares take in part of that weight.", "These states are calculated without spin–orbit coupling, which would split Sn 5p.", "The remaining notes are on the crystal's structure and ground state.", "In our tests on oxides, the gap in r²SCAN with a U missed measured ones by 0.5 eV on average, and was about as often too wide as too narrow.", "r²SCAN+U can choose the wrong magnetic order, or give one to a crystal that really has none.", "With a U, an order of the d orbitals can distort a crystal far more than it really does."], "caution": "Some of these results are doubtful; see the notes after them.", "structure": {"cell": {"a": 8.495, "b": 8.571, "c": 8.576, "alpha": 60.71, "beta": 60.97, "gamma": 60.93}, "sites": [["Fe", "1a", 0, 0, 0], ["Fe", "1a", 0.4957, 0.4971, 0.4975], ["Ti", "1a", 0.146, 0.1478, 0.1482], ["Ti", "1a", 0.3591, 0.3586, 0.358], ["Ti", "1a", 0.8587, 0.8588, 0.8596], ["Sn", "1a", 0.6447, 0.6452, 0.6457], ["P", "1a", 0.0486, 0.4544, 0.7582], ["P", "1a", 0.2539, 0.9585, 0.5453], ["P", "1a", 0.4513, 0.7589, 0.0461], ["P", "1a", 0.5465, 0.2538, 0.9601], ["P", "1a", 0.7584, 0.0468, 0.4531], ["P", "1a", 0.9564, 0.5438, 0.2553], ["O", "1a", 0.0032, 0.6106, 0.8228], ["O", "1a", 0.004, 0.3824, 0.1912], ["O", "1a", 0.0687, 0.2596, 0.917], ["O", "1a", 0.0957, 0.9399, 0.7375], ["O", "1a", 0.1057, 0.5036, 0.3291], ["O", "1a", 0.1894, 0.0059, 0.3833], ["O", "1a", 0.241, 0.4424, 0.5954], ["O", "1a", 0.2537, 0.9171, 0.0662], ["O", "1a", 0.3265, 0.1078, 0.5054], ["O", "1a", 0.3849, 0.1876, 0.0075], ["O", "1a", 0.4127, 0.7611, 0.555], ["O", "1a", 0.4409, 0.5952, 0.2355], ["O", "1a", 0.4822, 0.7015, 0.8871], ["O", "1a", 0.506, 0.3257, 0.109], ["O", "1a", 0.5542, 0.413, 0.7636], ["O", "1a", 0.5963, 0.2381, 0.4381], ["O", "1a", 0.6067, 0.8268, 0.002], ["O", "1a", 0.7008, 0.8877, 0.4823], ["O", "1a", 0.7409, 0.0957, 0.9429], ["O", "1a", 0.7577, 0.5524, 0.4144], ["O", "1a", 0.8235, 0.0025, 0.6095], ["O", "1a", 0.8903, 0.4833, 0.6983], ["O", "1a", 0.9174, 0.0679, 0.2578], ["O", "1a", 0.9398, 0.7354, 0.0967]], "relaxed_in": "r²SCAN+U (U = 2.5 eV on Fe and 1.4 eV on Ti)", "starting_structure": "a calculated one from the Materials Project"}, "values": {"filled_shells": {"Fe 3d": {"electrons_per_atom": 6.1, "centre_eV": -4.83, "lower_mark_eV": -7.3, "upper_mark_eV": -1.9}, "Ti 3d": {"electrons_per_atom": 2.0, "centre_eV": -4.67, "lower_mark_eV": -9.1, "upper_mark_eV": 0.0}, "Sn 5s": {"electrons_per_atom": 0.6, "centre_eV": -11.14, "lower_mark_eV": -12.4, "upper_mark_eV": -6.5}, "Sn 5p": {"electrons_per_atom": 0.9, "centre_eV": -8.57, "lower_mark_eV": -11.2, "upper_mark_eV": -5.3}, "P 3p": {"electrons_per_atom": 1.0, "centre_eV": -7.84, "lower_mark_eV": -9.1, "upper_mark_eV": -5.2}, "O 2p": {"electrons_per_atom": 5.0, "centre_eV": -5.57, "lower_mark_eV": -9.1, "upper_mark_eV": -3.2}}, "shares_within_0.3_eV_of_the_valence_band_top_percent": {"Ti 3d": 81, "O 2p": 10, "Fe 3d": 4, "P 3p": 1, "the rest": 4}, "shares_within_0.3_eV_of_the_conduction_band_bottom_percent": {"Ti 3d": 80, "O 2p": 13, "Fe 3d": 1, "P 3p": 1, "the rest": 4}, "shares_of_the_highest_filled_state_percent": {"Ti 3d": 80, "O 2p": 11, "Fe 3d": 4, "P 3p": 1, "the rest": 3}, "shares_of_the_lowest_empty_state_percent": {"Ti 3d": 81, "O 2p": 12, "Fe 3d": 1, "P 3p": 1, "the rest": 5}, "other_spins_edge_below_the_valence_band_top_eV": 2.67, "other_spins_edge_above_the_conduction_band_bottom_eV": 0.34, "top_and_bottom_have_opposite_spins": false}, "ground_state": {"method": "r²SCAN+U", "program": "our DFT code", "energy_above_hull_meV_per_atom": 30, "magnetic_order": "ferrimagnetic", "kind_of_order_is_decided_in_this_method": false}, "notes_on_the_results": {"notes": ["What a shell has below the lowest energy that is counted, as in the 2s bands of N, O and F, is left out, so its count can be short. That limit may run through a band here, so the marks and centres of Sn 5p may depend on it.", "The remaining notes are on the crystal's structure and ground state.", "The crystal's structure is within 0.1 Å of space group R3.", "The crystal's relaxation began in space group R3 with 36 atoms in the primitive cell, and didn't keep that symmetry.", "The magnetic order is undecided, since the lowest states are too close to rank with confidence.", "The electrons with a U may settle in several states, and this is the lowest that a search found in this cell."]}, "run_times": {"this_property": ["Our DFT code, r²SCAN+U single point with density of states (36 atoms, 4×4×4 k-mesh, 8×8×8 k-mesh for the density of states, spin-polarised): 13 min on 16 vCPUs (AMD EPYC)."]}}